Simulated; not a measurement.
{"material": "amorphous SiO₂", "defect": "Re in place of Si", "method": "These results are calculated by density functional theory, in the hybrid HSE06 unless a key names another functional. The film is modelled by 6 periodic cells, with no surface, which were chosen from 12 for a low energy, a wide gap and few dangling bonds. First the learned potential PET-MAD-S 1.6 quenched them from the melt at about 80 K/ps, with springs to keep hot anions from pairing. r²SCAN then aged each by keeping whichever of over 100 local disturbances lowered it, and r²SCAN+rVV10 relaxed it to zero stress. Plain r²SCAN then relaxed its atoms once more. Each site is a random Si atom of a cell. The film only relaxes about the defect, and isn't melted or annealed with it, so an impurity that was there during growth may be bonded otherwise. Our plane-wave PAW DFT code relaxed each charge at fixed volume and spin, first in r²SCAN (500 eV) from distorted starts and from the neighbouring charges' structures, and then in HSE06 (450 eV) from the best of those, at the k-point (¼, ¼, ¼), with Γ too for the band edges. Spin–orbit coupling and zero-point motion are left out. Charged cells have Kumagai and Oba's correction, and vertical levels that of Gake et al., both in our own code, with the film's dielectric constants from perturbation theory in r²SCAN, at Γ in one to three of its cells.", "known_error": "In our tests, mostly on vacancies, H and main-group guests in oxides and nitrides, a site's thermodynamic level in HSE06 moved by 0.05 eV in VASP at the same structures (root mean square), by 0.2 in a cell four times as large, and by 0.2 with 60% more starts, which moved a mean of six sites by 0.1. Most hardly moved, and a few by 1 eV or more. Those starts moved HSE06's vertical levels by 0.4 eV, and formation energies in both HSE06 and r²SCAN by 0.2, apart from two sites in Si₃N₄. Where we compared them, HSE06's gaps of such cells lay from about 1.5 eV under measured ones (SiO₂ and AlN) to about 1 over (Nb₂O₅), so whether a level near an edge is in a real film's gap isn't settled.", "check_against_measurements": "In HSE06, eleven vertical levels in amorphous oxides were 0.9 eV from measured absorption, photoemission and detrapping energies (root mean square), which misses our bar of 0.6, though an absorption also has the attraction that these leave out. The error in a change was 1.2 eV, against 2.1 for predicting none. HSE06's thermodynamic levels in two silicate glasses failed against redox potentials in melts: under 80% of pairs were in order, and changes were worse than predicting none. A melt compensates each charge and these cells don't, and the errors follow the defect's charge, by about 1 eV for each unit.", "warnings": ["Some of these results are doubtful; see the notes after them."], "definitions": "A level is the Fermi level at which two relaxed charges are equal in energy, whatever barrier lies between them. A vertical level keeps the atoms of its first charge, and has no attraction between electron and hole. Each method's edges are its own highest filled and lowest empty levels of the same cell with nothing added. They can be tail states, and they and the film's own traps can lie on the miscoordinated atoms that a fast quench leaves. U is the level at which a charge gains an electron less that at which it loses one. It is given only at sites where every carrier is on or beside the defect, and the spin on the Re changes in both steps with no bond between anions made or broken, so its mean needn't be the difference of the mean levels. A carrier counts as spread if under about half of it lies in a sphere of 15 atoms' volume. So small a cell can't hold a shallow, hydrogen-like state. A state with no unpaired electron is spin-restricted. Each method has its own state of each charge, which is the lowest that it found, except that one with a spread carrier has to be 0.7 eV lower to count, and one with a carrier trapped elsewhere 0.5 eV. Charges that weren't tried can be lower, as the film itself can trap further carriers. A bond is any contact within 0.45 Å of the covalent radii's sum that no third atom bridges at over 80°. Formation energies have the Fermi level at the method's own valence edge, and exchange atoms with hcp Re and Si. They leave out what the glass itself gained, where undoing the defect shows a gain. If the Re held all the change, its formal valence would be the charge plus 4. An atom's spin or share is that in its Voronoi cell.", "charges_tried": ["+2", "+1", "0", "−1"], "charges_left_out_as_too_large_for_the_cell": ["+3"], "site": "6 of 6", "place_angstrom": [7.88, 6.53, 5.71], "bonds_of_the_Si_that_was_there_in_r2scan": "O at 1.61, O at 1.62, O at 1.62, O at 1.64 Å", "the_host_cells_atoms_by_number_of_bonds_in_r2scan": {"O": {"2": 72}, "Si": {"4": 36}}, "structure_before_relaxing_made_from_the_r2scan_host": {"lattice_angstrom": [[11.895, -0.315, -0.535], [-0.315, 11.763, -0.245], [-0.535, -0.245, 11.568]], "positions_angstrom": {"O1": [7.01, 2.31, 7.44], "O2": [3.79, 7.68, 5.48], "O3": [6.27, 6.72, 5.61], "O4": [5.13, 6.77, 0.76], "O5": [3.93, 9.84, 2.13], "O6": [6.2, 2.15, 0.77], "O7": [4.77, 0.91, 2.58], "O8": [8.99, 0.63, 6.83], "O9": [10.83, 5.07, 5.82], "O10": [11.4, 1.51, 8.77], "O11": [4.18, 3.23, 3.4], "O12": [0.66, 2.2, 5.0], "O13": [10.05, 10.08, 6.47], "O14": [0.04, 6.63, 8.41], "O15": [2.13, 10.5, 0.28], "O16": [8.41, 5.44, 6.81], "O17": [2.08, 1.24, 6.97], "O18": [3.14, 10.77, 6.29], "O19": [2.69, 3.73, 0.5], "O20": [10.22, 3.77, 8.01], "O21": [8.09, 3.7, -0.16], "O22": [11.34, 9.87, 0.41], "O23": [8.19, 1.07, -0.55], "O24": [7.39, 6.51, 1.95], "O25": [7.14, 1.1, 5.07], "O26": [2.71, 5.65, 10.67], "O27": [1.07, 5.8, 0.58], "O28": [11.13, 7.71, 5.82], "O29": [10.66, 0.18, 4.89], "O30": [2.34, 1.82, 2.39], "O31": [4.39, 5.68, 4.0], "O32": [10.57, 6.44, 10.13], "O33": [2.72, 7.92, 7.86], "O34": [10.15, 0.17, 10.63], "O35": [3.76, 1.35, 0.21], "O36": [8.92, 3.07, 5.81], "O37": [5.31, 3.92, 5.64], "O38": [3.78, 5.61, 7.1], "O39": [8.96, 4.37, 2.26], "O40": [5.44, 11.28, 0.52], "O41": [9.53, -0.34, 1.28], "O42": [0.64, 4.11, 9.96], "O43": [2.88, 8.02, 0.55], "O44": [6.59, 4.36, 3.34], "O45": [10.07, 8.13, 8.19], "O46": [5.7, 10.63, 5.77], "O47": [10.46, 4.79, 0.2], "O48": [4.04, 7.93, 10.1], "O49": [5.84, 2.22, 9.77], "O50": [2.49, 10.02, 9.41], "O51": [0.55, 3.34, 7.46], "O52": [8.44, 6.0, 4.28], "O53": [2.68, 3.6, 5.96], "O54": [6.37, 9.0, 1.28], "O55": [4.45, 3.1, 7.88], "O56": [3.46, 1.0, 4.77], "O57": [0.42, 8.62, 10.13], "O58": [10.0, 2.28, 0.91], "O59": [5.52, 7.82, 3.32], "O60": [1.1, 1.72, 0.12], "O61": [11.25, 7.17, 1.14], "O62": [8.12, 10.59, 4.76], "O63": [6.15, 10.86, 3.13], "O64": [8.51, 7.96, 6.07], "O65": [1.36, 9.08, 2.39], "O66": [5.13, 0.51, 7.88], "O67": [4.7, 9.65, 8.07], "O68": [0.16, 11.23, 9.79], "O69": [-0.16, 0.5, 3.05], "O70": [0.94, 11.39, 4.85], "O71": [10.65, 9.41, 2.6], "O72": [1.41, 6.48, 6.14], "Si73": [6.69, 2.12, 11.11], "Si74": [2.58, 0.16, 5.86], "Si75": [11.22, 7.31, 8.96], "Si76": [-0.22, 8.99, 2.05], "Si77": [2.59, 9.38, 1.37], "Si78": [11.45, 6.03, 0.0], "Si79": [4.05, 4.07, 6.67], "Si80": [5.48, 10.26, 1.8], "Si81": [9.93, 8.48, 6.62], "Si82": [5.12, 0.99, 1.01], "Si83": [1.14, 10.05, 10.3], "Si84": [6.65, 11.24, 4.6], "Si85": [9.39, 3.79, 0.82], "Si86": [8.01, 1.81, 6.27], "Si87": [10.57, 10.74, 1.59], "Si88": [9.61, 0.86, 0.18], "Si89": [4.62, 10.83, 6.95], "Si90": [1.51, 4.69, 11.2], "Si91": [9.32, 11.23, 5.64], "Si92": [5.01, 7.03, 4.63], "Si93": [6.11, 7.49, 1.82], "Si94": [2.91, 6.91, 6.63], "Si95": [7.85, 5.31, 2.94], "Si96": [2.47, 2.16, 0.8], "Si97": [-0.25, 3.35, 8.85], "Si98": [0.13, 0.71, 4.62], "Si99": [1.46, 2.62, 6.36], "Si100": [9.59, 4.33, 6.61], "Si101": [5.17, 4.27, 4.07], "Si102": [5.61, 2.02, 8.21], "Si103": [-0.3, 0.79, 10.53], "Si104": [3.52, 8.88, 8.88], "Si105": [3.64, 1.73, 3.36], "Si106": [3.45, 6.96, 11.27], "Si107": [-0.07, 6.61, 6.78], "Re108": [7.88, 6.53, 5.71]}}, "gap_in_hse06_ev": 7.48, "gap_in_r2scan_ev": 6.37, "levels": [{"charges": "+2/+1", "above_valence_edge_in_hse06_ev": 1.04, "below_conduction_edge_in_hse06_ev": 6.45, "above_valence_edge_in_r2scan_ev": 0.38}, {"charges": "+1/0", "above_valence_edge_in_hse06_ev": 3.24, "below_conduction_edge_in_hse06_ev": 4.24, "above_valence_edge_in_r2scan_ev": 2.46}, {"charges": "0/−1", "above_valence_edge_in_hse06_ev": 5.12, "below_conduction_edge_in_hse06_ev": 2.36, "above_valence_edge_in_r2scan_ev": 4.43}], "vertical_levels": [{"from_charge": "+2", "to_charge": "+1", "above_valence_edge_in_hse06_ev": 2.32, "below_conduction_edge_in_hse06_ev": 5.17}, {"from_charge": "+1", "to_charge": "+2", "above_valence_edge_in_hse06_ev": -0.28, "below_conduction_edge_in_hse06_ev": 7.76, "notes_on_hse06": ["Here it lies within the valence band."]}, {"from_charge": "+1", "to_charge": "0", "above_valence_edge_in_hse06_ev": 4.62, "below_conduction_edge_in_hse06_ev": 2.87}, {"from_charge": "0", "to_charge": "+1", "above_valence_edge_in_hse06_ev": 1.78, "below_conduction_edge_in_hse06_ev": 5.7}, {"from_charge": "0", "to_charge": "−1", "above_valence_edge_in_hse06_ev": 6.56, "below_conduction_edge_in_hse06_ev": 0.93}, {"from_charge": "−1", "to_charge": "0", "above_valence_edge_in_hse06_ev": 3.7, "below_conduction_edge_in_hse06_ev": 3.79}], "u_by_charge_in_hse06_ev": {"+1": 2.2, "0": 1.88}, "states_in_hse06": [{"charge": "+2", "unpaired_electrons": 1, "carriers": "on or beside the defect", "lowest_of_the_charges_tried_at_fermi_levels": "below 1.04 eV", "formation_energy_in_r2scan_ev": 4.23, "correction_included_in_hse06_ev": 2.03, "bonds_of_the_added_Re": "O at 1.76, O at 1.77, O at 1.77, O at 1.78 Å", "atoms_with_most_spin": [{"atom": "Re108", "spin": 0.64}, {"atom": "O52", "spin": 0.12, "from_the_added_atom_angstrom": 1.8, "bonds": "Si at 1.74, Re at 1.77 Å"}], "unpaired_electrons_tried_in_either_method": [1, 3], "starts": {"HSE06": 1, "r²SCAN": 9}, "largest_force_ev_per_angstrom": 0.034, "relaxed_positions_of_atoms_that_moved_over_0.15_angstrom": {"O2": [3.55, 7.72, 5.32], "O3": [6.04, 6.91, 5.45], "O4": [5.22, 6.73, 0.58], "O16": [8.34, 5.3, 6.93], "O28": [10.93, 7.7, 5.89], "O31": [4.2, 5.65, 3.89], "O33": [2.66, 8.04, 7.76], "O37": [5.28, 4.14, 5.66], "O45": [10.11, 8.21, 8.36], "O59": [5.35, 7.78, 3.14], "O64": [8.39, 8.04, 6.47], "Si81": [9.99, 8.61, 6.83], "Si92": [4.65, 7.09, 4.38], "Si94": [2.78, 6.98, 6.59], "Si95": [7.74, 5.25, 2.81], "Si100": [9.67, 4.18, 6.65], "Re108": [7.72, 6.54, 5.82]}}, {"charge": "+1", "unpaired_electrons": 2, "carriers": "on or beside the defect", "lowest_of_the_charges_tried_at_fermi_levels": "above 1.04 eV and below 3.24 eV", "formation_energy_in_r2scan_ev": 4.61, "correction_included_in_hse06_ev": 0.6, "bonds_of_the_added_Re": "O at 1.78, O at 1.82, O at 1.84, O at 1.85 Å", "atoms_with_most_spin": [{"atom": "Re108", "spin": 1.39}, {"atom": "O52", "spin": 0.19, "from_the_added_atom_angstrom": 1.9, "bonds": "Si at 1.65, Re at 1.85 Å"}, {"atom": "O3", "spin": 0.15, "from_the_added_atom_angstrom": 1.8, "bonds": "Si at 1.67, Re at 1.82 Å"}, {"atom": "O16", "spin": 0.11, "from_the_added_atom_angstrom": 1.8, "bonds": "Si at 1.68, Re at 1.84 Å"}], "other_minima": [{"uncorrected_energy_over_this_in_hse06_ev": 0.13, "unpaired_electrons": 0}], "unpaired_electrons_tried_in_either_method": [0, 2], "starts": {"HSE06": 4, "r²SCAN": 14}, "largest_force_ev_per_angstrom": 0.028, "relaxed_positions_of_atoms_that_moved_over_0.15_angstrom": {"O2": [3.49, 7.69, 5.28], "O3": [5.96, 6.9, 5.39], "O4": [5.26, 6.72, 0.55], "O7": [4.91, 1.0, 2.6], "O11": [4.01, 3.16, 3.52], "O16": [8.4, 5.28, 7.03], "O24": [7.34, 6.59, 2.1], "O28": [10.97, 7.68, 5.89], "O30": [2.39, 1.67, 2.31], "O31": [4.14, 5.64, 3.87], "O33": [2.66, 8.01, 7.75], "O37": [5.27, 4.11, 5.62], "O39": [8.81, 4.34, 2.25], "O40": [5.58, 11.35, 0.54], "O43": [3.03, 8.03, 0.6], "O44": [6.38, 4.37, 3.23], "O45": [10.12, 8.21, 8.34], "O47": [10.5, 4.8, 0.36], "O52": [8.28, 5.75, 4.41], "O56": [3.43, 0.84, 4.7], "O59": [5.19, 7.8, 3.08], "O60": [1.23, 1.64, 0.02], "O64": [8.41, 8.13, 6.4], "Si81": [9.99, 8.59, 6.79], "Si92": [4.65, 7.06, 4.38], "Si94": [2.77, 6.95, 6.56], "Si95": [7.7, 5.25, 2.94], "Si101": [4.99, 4.28, 4.02], "Re108": [7.67, 6.58, 5.94]}}, {"charge": "0", "unpaired_electrons": 3, "carriers": "on or beside the defect", "lowest_of_the_charges_tried_at_fermi_levels": "above 3.24 eV and below 5.12 eV", "formation_energy_in_r2scan_ev": 7.08, "bonds_of_the_added_Re": "O at 1.85, O at 1.86, O at 1.93, O at 1.95 Å", "atoms_with_most_spin": [{"atom": "Re108", "spin": 2.24}, {"atom": "O3", "spin": 0.19, "from_the_added_atom_angstrom": 1.9, "bonds": "Si at 1.59, Re at 1.93 Å"}, {"atom": "O16", "spin": 0.18, "from_the_added_atom_angstrom": 1.9, "bonds": "Si at 1.60, Re at 1.95 Å"}, {"atom": "O52", "spin": 0.15, "from_the_added_atom_angstrom": 1.9, "bonds": "Si at 1.63, Re at 1.86 Å"}], "other_minima": [{"uncorrected_energy_over_this_in_hse06_ev": 0.02, "unpaired_electrons": 1}], "unpaired_electrons_tried_in_either_method": [1, 3], "starts": {"HSE06": 2, "r²SCAN": 15}, "largest_force_ev_per_angstrom": 0.031, "relaxed_positions_of_atoms_that_moved_over_0.15_angstrom": {"O1": [6.93, 2.36, 7.29], "O2": [3.3, 7.78, 5.14], "O3": [5.83, 7.17, 5.18], "O4": [5.28, 6.78, 0.43], "O5": [3.93, 10.15, 1.95], "O6": [6.48, 2.31, 0.69], "O7": [5.07, 1.24, 2.61], "O8": [8.87, 0.55, 6.92], "O11": [3.81, 3.23, 3.57], "O13": [9.86, 9.98, 6.69], "O16": [8.54, 5.3, 7.12], "O17": [2.23, 1.24, 6.89], "O20": [10.29, 3.61, 8.07], "O21": [8.33, 3.77, -0.39], "O23": [8.34, 1.13, -0.69], "O24": [7.21, 6.64, 2.18], "O27": [1.15, 5.72, 0.68], "O28": [10.75, 7.58, 5.94], "O29": [10.72, 0.09, 5.15], "O30": [2.48, 1.56, 2.21], "O31": [4.0, 5.72, 3.81], "O32": [10.61, 6.28, 10.25], "O33": [2.63, 8.1, 7.64], "O34": [10.32, 0.3, 10.83], "O35": [4.08, 1.41, 0.16], "O37": [5.23, 4.25, 5.54], "O38": [3.63, 5.8, 6.96], "O39": [8.63, 4.37, 2.19], "O40": [5.76, 11.46, 0.62], "O42": [0.64, 4.0, 10.07], "O43": [3.04, 8.08, 0.55], "O44": [6.16, 4.37, 3.04], "O45": [9.97, 8.04, 8.42], "O46": [5.77, 10.72, 5.86], "O47": [10.58, 4.79, 0.55], "O48": [3.91, 7.9, 9.89], "O49": [5.92, 2.32, 9.68], "O50": [2.37, 10.03, 9.31], "O51": [0.68, 3.29, 7.55], "O52": [8.03, 5.51, 4.45], "O55": [4.5, 3.32, 7.82], "O56": [3.5, 0.81, 4.62], "O57": [0.42, 8.47, 10.15], "O58": [9.88, 2.29, 1.07], "O59": [4.9, 7.86, 2.87], "O60": [1.45, 1.56, -0.15], "O61": [11.39, 7.21, 1.2], "O64": [8.15, 7.98, 6.49], "O66": [5.04, 0.64, 7.86], "O68": [-0.05, 11.03, 9.73], "O69": [-0.3, 0.51, 3.19], "O72": [1.17, 6.57, 6.11], "Si73": [6.87, 2.22, 10.95], "Si75": [11.17, 7.18, 9.05], "Si78": [11.55, 5.99, 0.15], "Si79": [4.0, 4.26, 6.62], "Si81": [9.69, 8.39, 6.87], "Si82": [5.42, 1.17, 1.04], "Si83": [1.05, 9.96, 10.23], "Si91": [9.27, 11.15, 5.78], "Si92": [4.52, 7.18, 4.27], "Si93": [5.96, 7.54, 1.68], "Si94": [2.68, 7.04, 6.45], "Si95": [7.52, 5.24, 2.93], "Si96": [2.69, 2.06, 0.68], "Si100": [9.63, 4.2, 6.7], "Si101": [4.84, 4.36, 3.95], "Si104": [3.42, 8.94, 8.75], "Si107": [-0.28, 6.56, 6.81], "Re108": [7.39, 6.37, 5.97]}}, {"charge": "−1", "unpaired_electrons": 4, "carriers": "on or beside the defect", "lowest_of_the_charges_tried_at_fermi_levels": "above 5.12 eV", "formation_energy_in_r2scan_ev": 11.51, "correction_included_in_hse06_ev": 0.28, "bonds_of_the_added_Re": "O at 1.97, O at 1.98, O at 1.98, O at 1.98 Å", "atoms_with_most_spin": [{"atom": "Re108", "spin": 3.17}, {"atom": "O64", "spin": 0.19, "from_the_added_atom_angstrom": 2.0, "bonds": "Si at 1.59, Re at 1.98 Å"}, {"atom": "O3", "spin": 0.18, "from_the_added_atom_angstrom": 2.0, "bonds": "Si at 1.57, Re at 1.98 Å"}, {"atom": "O52", "spin": 0.17, "from_the_added_atom_angstrom": 2.0, "bonds": "Si at 1.57, Re at 1.97 Å"}], "other_minima": [{"uncorrected_energy_over_this_in_hse06_ev": 0.29, "unpaired_electrons": 2}, {"uncorrected_energy_over_this_in_hse06_ev": 0.53, "unpaired_electrons": 2}], "unpaired_electrons_tried_in_either_method": [0, 2, 4], "starts": {"HSE06": 4, "r²SCAN": 16}, "largest_force_ev_per_angstrom": 0.02, "relaxed_positions_of_atoms_that_moved_over_0.15_angstrom": {"O1": [6.92, 2.39, 7.21], "O2": [3.29, 7.81, 5.12], "O3": [5.88, 7.31, 5.07], "O4": [5.26, 6.79, 0.37], "O5": [3.97, 10.19, 1.93], "O6": [6.69, 2.26, 0.65], "O7": [5.12, 1.37, 2.57], "O10": [11.29, 1.38, 8.79], "O11": [3.62, 3.25, 3.5], "O13": [9.9, 10.04, 6.79], "O16": [8.62, 5.41, 7.1], "O17": [2.28, 1.23, 6.82], "O18": [3.24, 10.77, 6.17], "O19": [2.9, 3.66, 0.38], "O21": [8.46, 3.75, -0.48], "O23": [8.53, 1.13, -0.79], "O24": [7.11, 6.57, 2.19], "O25": [7.29, 1.09, 4.95], "O27": [1.18, 5.62, 0.7], "O28": [10.62, 7.62, 6.06], "O29": [10.74, 0.08, 5.17], "O30": [2.55, 1.51, 2.01], "O31": [3.97, 5.73, 3.87], "O32": [10.67, 6.25, 10.31], "O33": [2.66, 8.13, 7.63], "O34": [10.58, 0.38, 11.08], "O35": [4.29, 1.44, 0.08], "O37": [5.11, 4.1, 5.46], "O38": [3.61, 5.82, 6.91], "O39": [8.49, 4.33, 2.12], "O40": [5.86, 11.46, 0.68], "O42": [0.63, 3.97, 10.03], "O43": [3.03, 8.1, 0.56], "O44": [5.96, 4.29, 2.88], "O45": [10.03, 8.13, 8.57], "O46": [5.83, 10.79, 5.9], "O47": [10.59, 4.79, 0.65], "O48": [3.89, 7.97, 9.9], "O49": [6.02, 2.3, 9.63], "O50": [2.33, 10.07, 9.28], "O51": [0.61, 3.13, 7.55], "O52": [7.78, 5.26, 4.45], "O53": [2.57, 3.69, 6.01], "O55": [4.51, 3.37, 7.83], "O56": [3.46, 0.78, 4.48], "O57": [0.5, 8.44, 10.22], "O58": [9.86, 2.29, 1.14], "O59": [4.79, 7.83, 2.8], "O60": [1.73, 1.53, -0.46], "O61": [11.5, 7.17, 1.25], "O63": [6.12, 10.76, 3.25], "O64": [8.04, 8.18, 6.86], "O65": [1.5, 9.2, 2.38], "O66": [5.01, 0.7, 7.83], "O67": [4.66, 9.84, 8.12], "O68": [-0.11, 10.98, 9.76], "O69": [-0.29, 0.48, 3.18], "O72": [1.12, 6.71, 6.13], "Si73": [7.02, 2.19, 10.86], "Si74": [2.65, 0.1, 5.71], "Si75": [11.2, 7.19, 9.12], "Si77": [2.67, 9.49, 1.29], "Si78": [11.59, 5.95, 0.2], "Si79": [3.96, 4.27, 6.59], "Si81": [9.59, 8.47, 7.05], "Si82": [5.57, 1.19, 1.04], "Si83": [1.04, 9.96, 10.24], "Si88": [9.73, 0.92, 0.28], "Si91": [9.29, 11.16, 5.83], "Si92": [4.53, 7.21, 4.27], "Si93": [5.91, 7.5, 1.68], "Si94": [2.67, 7.08, 6.42], "Si95": [7.37, 5.13, 2.94], "Si96": [2.85, 2.05, 0.51], "Si97": [-0.25, 3.21, 8.91], "Si98": [0.09, 0.63, 4.74], "Si101": [4.72, 4.33, 3.9], "Si102": [5.6, 2.18, 8.09], "Si103": [-0.17, 0.69, 10.51], "Si104": [3.41, 9.0, 8.74], "Si105": [3.66, 1.69, 3.18], "Si106": [3.42, 7.01, 11.11], "Si107": [-0.32, 6.64, 6.85], "Re108": [7.48, 6.52, 5.93]}}], "notes_on_the_results": {"warnings": ["HSE06 often shares a hole between two O in silica, as at five of our six sites of Al there, where spin resonance finds it on one."]}}